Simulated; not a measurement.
{"formula": "NiNSe", "space_group": "P2_1/c", "property": "band gap", "method": {"name": "HSE06, without phonons or spin–orbit coupling", "program": "dft", "known_error": "In our tests HSE06 closed several narrow gaps, of up to 0.3 eV, and an optical one of 0.75 eV. A zero can also be false where the real crystal has a lower symmetry."}, "notes": ["The calculation keeps the crystal's symmetry, so it could miss a gap that needs orbitals or charges to order, or atoms to pair."], "values": {"band_gap_eV": 0.0}, "structure": {"cell": {"a": 10.085, "b": 3.227, "c": 6.411, "beta": 95.3}, "sites": [["Ni", "4e", 0.072, 0.2499, 0.3856], ["N", "4e", 0.4581, 0.057, 0.4474], ["Se", "4e", 0.1618, 0.7501, 0.1488]], "relaxed_in": "r²SCAN+rVV10", "starting_structure": "a calculated one from the Alexandria database"}, "ground_state": {"method": "r²SCAN+rVV10", "program": "dft", "energy_above_hull_meV_per_atom": 130, "band_gap_eV": 0.0, "magnetic_order": "none"}, "run_times": {"this_property": ["HSE06 single point with band energies (12 atoms, 72 k-points, bands at 13 k-points): 38 s on 16 vCPUs (AMD EPYC).", "HSE06 single point (12 atoms, 72 k-points): 28 s on 16 vCPUs (AMD EPYC).", "Together these used 18 vCPU-minutes."]}}